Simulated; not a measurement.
{"formula": "AgScO2", "space_group": "R-3m", "property": "point defect", "of": {"defect": "Mg on Sc's site"}, "method": {"name": "HSE06 supercell at one k-point, with the atoms held where r²SCAN left them after a search in PBEsol, and corrected for its size", "program": "VASP 6.6.1, with our DFT code for the band gap and the permittivities, and pydefect 0.10.1 for the correction", "known_error": "Only two deep acceptors' levels were checked, which were 0.06 and 0.13 eV deeper than measured."}, "notes": ["Charges from +1 to −1 were calculated, in a supercell of 64 atoms whose images lie 9.7 Å apart. There, at one mean-value k-point, away from Γ, VASP relaxed eight defect structures with PBEsol, and then, with r²SCAN, the best at each charge that the defect held. A relaxation stops, often at its first step in the second functional, once it is predicted to gain under 4 meV more in the first or 8 meV in the second, and that gain is counted. One that runs out of steps may have up to 50 meV left. The size correction (after Kumagai and Oba) uses a static permittivity of 8.4 to 14.1 by axis.", "Only the nearest neighbours are listed, so longer bonds may be left out.", "The remaining notes are on the crystal's structure and ground state.", "r²SCAN puts Cu's and Ag's filled d levels too high, so such a compound's gap is typically 0.8 to 1.5 eV too narrow, and can close."], "caution": "Some of these results are doubtful; see the notes after them.", "structure": {"cell": {"a": 3.204, "c": 18.604}, "sites": [["Ag", "3a", 0, 0, 0], ["Sc", "3b", 0, 0, 0.5], ["O", "6c", 0, 0, 0.1116]], "relaxed_in": "r²SCAN", "starting_structure": "a calculated one from the Materials Project"}, "values": {"host_band_gap_eV": 3.51, "stable_charges": [0, -1], "transition_levels": [{"charges": "0/-1", "above_valence_band_eV": null, "below_conduction_band_eV": null}]}, "ground_state": {"method": "r²SCAN", "program": "our DFT code", "energy_above_hull_meV_per_atom": 0, "magnetic_order": "none"}, "notes_on_the_results": {"notes": ["VASP then ran HSE06 on two of the defect's structures and on the perfect cell, with the atoms held. Those are the states that were stable in r²SCAN or might become so, and the hybrid hasn't tested any other charge. The valence-band top is the perfect cell's highest level, moved by r²SCAN's step from its k-point to the true top, and the gap of 3.5 eV is HSE06's by our DFT code.", "A carrier is widely spread in the hybrid. In so small a cell its exchange with itself and the size correction then make its level too deep, so that isn't settled. In our tests such acceptors came out 0.15 to 0.35 eV deeper than measured.", "As the Fermi level rises through the gap, the defect's charge goes from 0 to −1. (0/−1) isn't settled, and came out 0.19 eV above the valence-band top and 3.32 eV below the conduction-band bottom. No positive state was found to be stable in the gap.", "Counting from the valence-band top, the study from r²SCAN's energies, in the same gap, has (0/−1) shallow, about 0.07 eV from the valence-band top by a hydrogen-like model.", "At a charge of −1, it has 6 O at 2.13 Å, where Sc had 6 O at 2.11 Å. At a charge of 0, with one unpaired electron, it has 6 O at 2.13 Å, where Sc had 6 O at 2.11 Å.", "At a charge of 0 a carrier has a wide orbital, which in so small a cell gains up to 0.15 eV too much by exchange with itself, so it may be bound that much less.", "HSE06 often makes so wide a gap too narrow, by a few tenths of an eV or, in the widest, by over 2 eV, so levels may lie further from one edge or both than is given, and one just inside the true gap may be missed."]}, "run_times": {"this_property": ["Our DFT code, r²SCAN single point (4 atoms, 196 k-points): 5 s on 4 vCPUs (AMD EPYC).", "Our DFT code, HSE06 single point with band energies, 2 runs (4 atoms, 196 k-points): 13 s (bands at 1 k-point) and 21 s (bands at 2 k-points) on 16 vCPUs (AMD EPYC).", "Our DFT code, r²SCAN single point with band energies (4 atoms, 432 k-points, bands at 4 k-points): 6 s on 4 vCPUs (AMD EPYC).", "Our DFT code, r²SCAN DFPT Γ-point phonons, permittivity and Born charges with their ground state (4 atoms, 196 k-points, further k-points of its own for the field's response): 20 s on 4 vCPUs (AMD EPYC).", "pydefect, finite-size charge corrections, 9 runs: 2 to 4 s each on 4 vCPUs, summing to 25 s.", "Its runs, timed or not, include those on the perfect crystal, and the semilocal search for the defect's structures."]}}